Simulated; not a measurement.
{"formula": "TeO3", "space_group": "Pnma", "property": "phonon spectrum", "method": {"name": "harmonic phonons by finite displacements in r²SCAN", "program": "The DFT code for the forces and phonopy 4.13 for the interpolation, with our own scripts for the force constants and sums", "known_error": "In our tests of r²SCAN on insulators without moments, the highest optical frequency at Γ, without any longitudinal shift, was typically 1.3% from the measured one (91 crystals) and the entropy at 298 K 1.2% (62), with nine in ten within about 6 and 4%, but one soft polar mode was 30% too low."}, "notes": ["The force constants are from frozen waves at 8 distinct wavevectors, on a superlattice that is at least 10 Å across.", "The LO–TO splitting is from Born charges and ε∞ found by perturbation theory with r²SCAN.", "The optical frequencies at Γ are without the shift of the longitudinal modes.", "The sums over the modes are given whether or not the crystal survives to each temperature, and leave out anharmonicity and thermal expansion.", "An instability between the calculated wavevectors could be missed, as could a weak one to a uniform strain.", "The Debye temperature is that of a Debye spectrum with the same mean frequency, and can lie far from the usual one, which rests on the sound waves.", "The dispersion's lines are in the reciprocal axes of the conventional cell, and run from Γ up to the wave that doubles the primitive cell. A point with * is interpolated, which is least sure for the lowest branches, and can make a real mode imaginary. At ζ = 0 the longitudinal modes have their shift for that direction.", "Wavevectors q are in the reciprocal axes of the conventional cell.", "The values leave out spin–orbit coupling.", "The remaining notes are on the crystal's structure and ground state.", "The gap in r²SCAN is typically 20 to 30% too narrow, by our tests."], "values": {"has_imaginary_modes": false, "highest_frequency_cm-1": 889, "optical_frequencies_at_gamma_cm-1": [87, 94, 130, 209, 219, 222, 223, 228, 233, 246, 252, 253, 265, 265, 277, 289, 296, 302, 304, 322, 345, 349, 394, 399, 413, 417, 422, 453, 462, 472, 473, 485, 509, 639, 648, 660, 730, 733, 753, 760, 762, 775, 827, 852, 860], "highest_longitudinal_frequency_at_gamma_cm-1": 889, "frequencies_at_zone_boundary_cm-1": {"q = (0, 1/2, 0)": [63, 63, 69, 69, 176, 176, 213, 213, 214, 214, 226, 226, 238, 238, 252, 252, 257, 257, 298, 298, 316, 316, 358, 358, 371, 371, 398, 398, 433, 433, 463, 463, 477, 477, 489, 489, 654, 654, 684, 684, 752, 752, 767, 767, 851, 851, 860, 860], "q = (1/2, 0, 0)": [91, 91, 163, 163, 189, 189, 206, 206, 220, 220, 228, 228, 235, 235, 253, 253, 282, 282, 287, 287, 307, 307, 339, 339, 383, 383, 401, 401, 435, 435, 448, 448, 458, 458, 495, 495, 676, 676, 712, 712, 729, 729, 740, 740, 858, 858, 869, 869], "q = (1/2, 0, 1/2)": [93, 93, 95, 95, 132, 132, 211, 211, 231, 231, 247, 247, 251, 251, 260, 260, 289, 289, 289, 289, 302, 302, 345, 345, 361, 361, 393, 393, 453, 453, 458, 458, 477, 477, 511, 511, 647, 647, 738, 738, 748, 748, 756, 756, 841, 841, 845, 845], "q = (0, 0, 1/2)": [97, 97, 170, 170, 185, 185, 197, 197, 206, 206, 213, 213, 239, 239, 252, 252, 281, 281, 286, 286, 320, 320, 359, 359, 377, 377, 386, 386, 437, 437, 442, 442, 486, 486, 495, 495, 673, 673, 703, 703, 709, 709, 740, 740, 860, 860, 870, 870], "q = (1/2, 1/2, 1/2)": [115, 115, 115, 115, 200, 200, 200, 200, 211, 211, 211, 211, 264, 264, 264, 264, 284, 284, 284, 284, 323, 323, 323, 323, 389, 389, 389, 389, 441, 441, 441, 441, 495, 495, 495, 495, 688, 688, 688, 688, 751, 751, 751, 751, 850, 850, 850, 850], "q = (1/2, 1/2, 0)": [166, 166, 166, 166, 192, 192, 192, 192, 222, 222, 222, 222, 241, 241, 241, 241, 272, 272, 272, 272, 333, 333, 333, 333, 393, 393, 393, 393, 438, 438, 438, 438, 472, 472, 472, 472, 702, 702, 702, 702, 721, 721, 721, 721, 868, 868, 868, 868], "q = (0, 1/2, 1/2)": [168, 168, 172, 172, 176, 176, 188, 188, 209, 209, 221, 221, 230, 230, 241, 241, 263, 263, 298, 298, 339, 339, 341, 341, 379, 379, 386, 386, 429, 429, 446, 446, 481, 481, 487, 487, 692, 692, 705, 705, 708, 708, 714, 714, 868, 868, 871, 871]}, "dispersion_cm-1": {"(ζ, 0, 0)": {"ζ = 0": [0, 0, 0, 87, 94, 130, 209, 219, 223, 226, 228, 233, 252, 253, 265, 265, 266, 288, 289, 296, 302, 322, 345, 349, 376, 394, 399, 413, 417, 422, 453, 462, 472, 474, 485, 516, 639, 648, 660, 730, 733, 760, 762, 775, 827, 852, 860, 883], "ζ = 1/4*": [47, 100, 105, 118, 140, 144, 209, 211, 218, 220, 227, 244, 248, 254, 261, 268, 270, 280, 290, 291, 297, 320, 332, 359, 377, 390, 399, 402, 421, 430, 453, 456, 464, 468, 488, 508, 648, 669, 683, 716, 732, 748, 749, 763, 844, 857, 861, 879], "ζ = 1/2": [91, 91, 163, 163, 189, 189, 206, 206, 220, 220, 228, 228, 235, 235, 253, 253, 282, 282, 287, 287, 307, 307, 339, 339, 383, 383, 401, 401, 435, 435, 448, 448, 458, 458, 495, 495, 676, 676, 712, 712, 729, 729, 740, 740, 858, 858, 869, 869]}, "(0, ζ, 0)": {"ζ = 0": [0, 0, 0, 87, 94, 130, 209, 219, 222, 223, 228, 246, 252, 252, 253, 265, 277, 289, 296, 302, 304, 321, 322, 345, 349, 394, 399, 413, 417, 453, 462, 467, 472, 473, 485, 509, 639, 648, 660, 730, 750, 753, 760, 775, 827, 852, 860, 870], "ζ = 1/4*": [34, 38, 81, 88, 97, 167, 209, 209, 210, 231, 239, 239, 240, 246, 249, 255, 266, 278, 300, 304, 304, 317, 345, 353, 353, 388, 396, 409, 420, 445, 463, 469, 470, 478, 483, 502, 650, 652, 658, 716, 750, 752, 762, 773, 835, 856, 861, 865], "ζ = 1/2": [63, 63, 69, 69, 176, 176, 213, 213, 214, 214, 226, 226, 238, 238, 252, 252, 257, 257, 298, 298, 316, 316, 358, 358, 371, 371, 398, 398, 433, 433, 463, 463, 477, 477, 489, 489, 654, 654, 684, 684, 752, 752, 767, 767, 851, 851, 860, 860]}, "(0, 0, ζ)": {"ζ = 0": [0, 0, 0, 87, 94, 130, 209, 219, 222, 223, 228, 233, 246, 253, 263, 265, 277, 280, 296, 302, 304, 317, 322, 345, 350, 394, 399, 413, 422, 448, 462, 472, 473, 485, 488, 509, 639, 648, 660, 730, 733, 753, 760, 762, 827, 852, 860, 889], "ζ = 1/4*": [53, 99, 101, 122, 133, 139, 205, 208, 209, 226, 234, 236, 249, 253, 254, 256, 272, 286, 291, 297, 302, 315, 341, 354, 361, 387, 392, 409, 415, 443, 456, 459, 475, 490, 494, 501, 646, 666, 675, 718, 728, 739, 740, 753, 847, 857, 861, 883], "ζ = 1/2": [97, 97, 170, 170, 185, 185, 197, 197, 206, 206, 213, 213, 239, 239, 252, 252, 281, 281, 286, 286, 320, 320, 359, 359, 377, 377, 386, 386, 437, 437, 442, 442, 486, 486, 495, 495, 673, 673, 703, 703, 709, 709, 740, 740, 860, 860, 870, 870]}}, "density_of_states": {"bin_width_cm-1": 50, "percent_of_modes": [0, 2, 5, 5, 16, 13, 7, 9, 7, 10, 1, 0, 0, 5, 9, 2, 1, 7]}, "mean_frequency_cm-1": 416, "mean_frequency_by_element_cm-1": {"Te": 261, "O": 467}, "debye_temperature_of_the_mean_frequency_K": 797, "widest_gap_cm-1": 123, "branch_groups": [{"branches": 36, "range_cm-1": [0, 516], "kinetic_energy_percent": {"O": 68, "Te": 32}}, {"branches": 8, "range_cm-1": [639, 775], "kinetic_energy_percent": {"O": 97}}, {"branches": 4, "range_cm-1": [827, 889], "kinetic_energy_percent": {"O": 96}}], "zero_point_energy_meV_per_atom": 77.3, "vibrational_free_energy_meV_per_atom": {"50 K": 77, "100 K": 76, "200 K": 70, "298 K": 57, "600 K": -17, "1000 K": -170}, "vibrational_entropy_J_per_K_mol_atoms": {"50 K": 0.5, "100 K": 2.9, "200 K": 9.7, "298 K": 16.0, "600 K": 30.3, "1000 K": 42.3}, "isochoric_heat_capacity_J_per_K_mol_atoms": {"50 K": 1.5, "100 K": 6.1, "200 K": 13.6, "298 K": 17.8, "600 K": 22.6, "1000 K": 24.0}, "isochoric_specific_heat_at_298_K_J_per_g_K": 0.405, "mean_on_site_force_constant_N_per_m": {"Te": 682, "O": 253}, "rms_displacement_along_one_axis_at_298_K_Å": {"Te": 0.048, "O": 0.075}, "rms_displacement_along_one_axis_at_0_K_Å": {"Te": 0.026, "O": 0.054}, "rms_displacement_by_axis_at_298_K_Å": {"Te": {"a": 0.048, "b": 0.048, "c": 0.048}, "O": {"a": 0.078, "b": 0.074, "c": 0.073}}}, "measured": ["Measured on TeO3 (R-3c): standard entropy 63.48 J/(mol K) (298 K).", "Measured on TeO3 (R-3c): standard entropy 15.87 J/(K·mol of atoms) (298 K)."], "structure": {"cell": {"a": 5.201, "b": 7.252, "c": 5.006}, "sites": [["Te", "4a", 0, 0, 0], ["O", "4c", 0.0255, 0.25, 0.1231], ["O", "8d", 0.1907, 0.0608, 0.6848]], "relaxed_in": "r²SCAN", "starting_structure": "a calculated one from the Materials Project"}, "ground_state": {"method": "r²SCAN", "program": "dft", "energy_above_hull_meV_per_atom": 17, "magnetic_order": "none"}, "notes_on_the_results": {"notes": ["The zone's boundary is listed only where a wave doubles the cell. The softest mode there has 76% of its kinetic energy on Te and 24% on O, and moves the atoms mostly along a.", "The remaining notes are on the crystal's structure and ground state.", "The crystal lies 17 meV per atom above another structure of this formula, a measured one (COD 7035629) in space group R-3c."]}, "run_times": {"this_property": ["r²SCAN single point (16 atoms, 192 k-points): 16 s on 4 vCPUs (AMD EPYC).", "r²SCAN single point, 62 runs: from 10 s (16 atoms, 192 k-points) to 28 s (32 atoms, 96 k-points) on 16 vCPUs (AMD EPYC), summing to 21 min.", "r²SCAN DFPT permittivity and Born charges with their ground state (16 atoms, 90 k-points, further k-points of its own for the field's response): 25 s on 16 vCPUs (AMD EPYC).", "phonopy, phonon spectrum and thermal properties from given force constants (16 atoms): 6 s on 4 vCPUs (Intel Xeon).", "phonopy, phonon density of states from given force constants (16 atoms): 2 s on 4 vCPUs (Intel Xeon).", "phonopy, phonon dispersion from given force constants (16 atoms): 1 s on 4 vCPUs (Intel Xeon).", "Together these used 5.8 vCPU-hours."]}}